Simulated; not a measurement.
{"formula": "Ba2P2TeO9", "space_group": "P-1", "property": "quasiparticle band gap", "method": {"name": "G₀W₀ from r²SCAN, without phonons or spin–orbit coupling, but for the values that name the coupling", "program": "dft", "known_error": "In our tests on 25 oxides such as SnO₂, CaO and LaAlO₃, G₀W₀ from r²SCAN missed 12 measured band gaps by 0.4 eV on average, either way, and lay 0.3 above 13 edges of absorption."}, "notes": ["For the gap with spin–orbit coupling, each band edge is moved as the coupling moves it in r²SCAN.", "Excitons absorb light below this gap: by some tens of meV in a covalent semiconductor, by up to several tenths of an eV in an oxide, and by 1 to 4 eV where molecular ions or separate groups, such as NO₂⁻ or VO₄³⁻, hold them.", "The DFT code gives the quasiparticle levels, and our own scripts extrapolate them in plane waves and k-points and interpolate them onto a denser mesh of k-points.", "Coordinates of k are in the reciprocal axes of the conventional cell."], "structure": {"cell": {"a": 6.955, "b": 7.407, "c": 8.934, "alpha": 76.84, "beta": 80.1, "gamma": 75.66}, "sites": [["Ba", "2i", 0.1027, 0.3834, 0.2434], ["Ba", "2i", 0.3673, 0.8052, 0.4173], ["P", "2i", 0.1381, 0.1213, 0.6463], ["P", "2i", 0.3775, 0.5193, 0.8172], ["Te", "2i", 0.3525, 0.8883, 0.9555], ["O", "2i", 0.0366, 0.7083, 0.3494], ["O", "2i", 0.0687, 0.9352, 0.6745], ["O", "2i", 0.199, 0.5261, 0.94], ["O", "2i", 0.2767, 0.1104, 0.7763], ["O", "2i", 0.2799, 0.149, 0.4942], ["O", "2i", 0.3302, 0.5211, 0.6568], ["O", "2i", 0.3792, 0.0726, 0.0998], ["O", "2i", 0.4476, 0.6544, 0.1439], ["O", "2i", 0.4688, 0.6999, 0.8051]], "relaxed_in": "r²SCAN", "starting_structure": "a calculated one from the Materials Project"}, "values": {"band_gap_eV": 6.32, "gap_type": "indirect, but nearly direct", "valence_top_at": "zone-boundary point k = (0.5, 0.5, 0.5)", "conduction_bottom_at": "zone-boundary point k = (0.5, 0.5, 0)", "least_direct_gap_eV": 6.36, "least_direct_gap_at": "zone-boundary point k = (0.5, 0.5, 0.5)", "numerical_error_eV": 0.08, "quasiparticle_weight_at_valence_top": 0.79, "quasiparticle_weight_at_conduction_bottom": 0.84, "gap_between_the_same_states_in_r²SCAN_eV": 4.16, "gap_between_the_same_states_with_bare_exchange_eV": 13.5, "band_gap_with_spin_orbit_eV": 6.29, "least_direct_gap_with_spin_orbit_eV": 6.32}, "ground_state": {"method": "r²SCAN", "program": "dft", "energy_above_hull_meV_per_atom": 0, "band_gap_eV": 4.15, "band_gap_with_spin_orbit_eV": 4.12, "magnetic_order": "none"}, "notes_on_the_results": {"notes": ["Other k-points, in another valley or along a flat band, lie so near an edge in energy that whether the gap is direct is too close to tell. Taken at face value, the valence band is 0.04 eV lower at Γ than at the zone-boundary point k = (0.5, 0.5, 0.5), and the conduction band is 0.03 eV higher at the zone-boundary point k = (0.5, 0.5, 0.5) than at the zone-boundary point k = (0.5, 0.5, 0).", "On 12 k-points, with the screening and the empty bands cut off at 100 eV, G₀W₀'s gap is an unconverged 6.00 eV. Extrapolating the mesh, from 8 and 12 points, changes that by −0.03 eV. Extrapolating the basis, by runs with harder PAW files and cutoffs of up to 260 eV on a coarser mesh, and by a remainder that is fitted to higher cutoffs in small cells, changes it by +0.35 eV. The numerical error is about ±0.08 eV, mostly from the basis."]}, "run_times": {"this_property": ["G₀W₀@r²SCAN quasiparticle energies with their ground state, 3 runs (28 atoms): from 47 s (2 k-points, 2,174 bands, 165 eV screening cutoff) to 55 s (8 k-points, 1,078 bands, 100 eV screening cutoff) on 16 vCPUs (Intel Xeon), summing to 2.6 min.", "G₀W₀@r²SCAN quasiparticle energies with their ground state, 2 runs (28 atoms, 2 k-points): 45 s (1,078 bands, 100 eV screening cutoff) and 86 s (1,153 bands, 105 eV screening cutoff) on 4 vCPUs (Intel Xeon).", "G₀W₀@r²SCAN quasiparticle energies with their ground state (28 atoms, 2 k-points, 4,202 bands, 260 eV screening cutoff): 2.0 min on 60 vCPUs (Intel Xeon).", "r²SCAN single point with band energies, 2 runs (28 atoms, 24 k-points): 9 s (bands at 2 k-points) and 17 s (bands at 6 k-points) on 16 vCPUs (Intel Xeon).", "r²SCAN+SOC single point with band energies (28 atoms, 24 k-points, with a search for the band edges over many further k-points): 36 s on 16 vCPUs (Intel Xeon).", "Together these used 3.1 vCPU-hours."]}}